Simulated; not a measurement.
{"formula": "C8H16N2O12Se2V2", "space_group": "P-1", "property": "band gap and magnetic moments under pressure", "method": {"name": "r²SCAN+rVV10, from cells of slightly less and more volume with the shape and atoms relaxed, at 0 K", "program": "dft", "known_error": "In our tests of r²SCAN on nine mostly stiff crystals without moments, the gap's dE/d ln V was on average 1.0 eV from the measured one and its dE/dP 7 meV per GPa, though a soft crystal's error per GPa can be many times that, and those tests say nothing of a magnet's slopes."}, "notes": ["Its molecules, chains or layers are only weakly bound to one another, so the modulus, and any slope per GPa, is rough.", "The remaining notes are on the crystal's structure and ground state.", "Without a U, the gap in r²SCAN+rVV10 of a compound with moments on an open d shell can be several times too narrow.", "r²SCAN+rVV10 can choose the wrong magnetic order, or give one to a crystal that really has none."], "structure": {"cell": {"a": 6.232, "b": 7.753, "c": 9.117, "alpha": 89.44, "beta": 105.49, "gamma": 105.82}, "sites": [["N", "2i", 0.0977, 0.0277, 0.1654], ["H", "2i", 0.0207, 0.1533, 0.6796], ["H", "2i", 0.0267, 0.7633, 0.0794], ["H", "2i", 0.0708, 0.08, 0.3841], ["H", "2i", 0.1508, 0.8348, 0.8464], ["H", "2i", 0.2196, 0.152, 0.1774], ["H", "2i", 0.2826, 0.967, 0.3792], ["H", "2i", 0.2637, 0.067, 0.9055], ["H", "2i", 0.3245, 0.8861, 0.1287], ["V", "2i", 0.3284, 0.6101, 0.7056], ["C", "2i", 0.108, 0.9752, 0.3247], ["C", "2i", 0.1322, 0.9437, 0.9116], ["C", "2i", 0.1488, 0.8931, 0.0739], ["C", "2i", 0.4762, 0.4025, 0.9712], ["O", "2i", 0.0271, 0.5233, 0.7538], ["O", "2i", 0.2297, 0.4421, 0.5248], ["O", "2i", 0.3216, 0.8009, 0.639], ["O", "2i", 0.3384, 0.3712, 0.277], ["O", "2i", 0.3788, 0.3607, 0.8334], ["O", "2i", 0.4604, 0.7028, 0.9301], ["Se", "2i", 0.2517, 0.5312, 0.3553]], "relaxed_in": "r²SCAN+rVV10", "starting_structure": "a measured one from the Crystallography Open Database"}, "values": {"gap_slope_with_pressure_meV_per_GPa": -59.8, "gap_slope_with_log_volume_eV": 1.4, "least_direct_gap_slope_with_log_volume_eV": 1.34, "log_moment_slope_with_log_volume": 0.1, "hydrostatic_bulk_modulus_GPa": 23.5}, "ground_state": {"method": "r²SCAN+rVV10", "program": "dft", "energy_above_hull_meV_per_atom": 217, "band_gap_eV": 1.8, "magnetic_order": "antiferromagnetic"}, "notes_on_the_results": {"notes": ["With 2% less and more volume (steps of 0.02 in ln V), and the shape and atoms relaxed, in the same magnetic order, the pressure changes by +0.52 and −0.42 GPa, which is a bulk modulus of 23.5 GPa. Each 1% of volume changes a by 0.28%, b by 0.52% and c by 0.20%, and the angles too.", "The r²SCAN+rVV10 gap changes by −30 meV when squeezed and by +26 meV when stretched, so dE/d ln V is 1.40 eV and dE/dP is −59.8 meV per GPa.", "The least direct gap changes by −29 meV when squeezed and by +25 meV when stretched, so its dE/d ln V is 1.34 eV and its dE/dP is −57.1 meV per GPa.", "The integral of the spin density's size, which is 0.06 μB per atom, changes by −0.20% when squeezed and by +0.18% when stretched, so d ln m/d ln V is 0.10."]}, "run_times": {"this_property": ["r²SCAN+rVV10 relaxation in a fixed cell, 11 runs (84 atoms, 60 k-points, spin-polarised): from 92 s (5 steps) to 3.4 min (9 steps) on 16 vCPUs (AMD EPYC), summing to 29 min.", "r²SCAN+rVV10 single point with band energies, 3 runs (84 atoms, 60 k-points, bands at 47 k-points, spin-polarised): 68 to 95 s each on 16 vCPUs (AMD EPYC), summing to 4.3 min.", "Together these used 8.8 vCPU-hours."]}}